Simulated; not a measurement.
{"formula": "BaMg2Cu", "space_group": "Cmcm", "property": "Bader charges", "method": {"name": "r²SCAN, with Bader's analysis of the density", "program": "our DFT code", "known_error": "In our tests on over 100 crystals, our DFT code's and VASP's mean charges of an element differed by 0.01 e in the median, and by about 0.3 e at most, in perchlorates, where our DFT code's match a calculation with all the electrons."}, "notes": ["A Bader charge is not an oxidation state: in a salt it's usually smaller, and in an alloy it also counts how the atoms share the space.", "Our own script averages the atoms' charges, and gives any maximum of the density on a bond between two like atoms of a non-metal or metalloid to those atoms.", "Electrons between the atoms, as in an electride, count as an atom's unless the density has a maximum there."], "values": {"mean_charges_e": {"Ba": 1.02, "Mg": 0.81, "Cu": -2.63}, "mean_basin_volumes_Å3": {"Ba": 32.2, "Mg": 17.5, "Cu": 42.9}}, "structure": {"cell": {"a": 4.473, "b": 11.79, "c": 8.347}, "sites": [["Ba", "4c", 0, 0.0458, 0.25], ["Mg", "8f", 0, 0.3254, 0.0619], ["Cu", "4c", 0, 0.7714, 0.25]], "relaxed_in": "r²SCAN", "starting_structure": "a calculated one from the Alexandria database"}, "ground_state": {"method": "r²SCAN", "program": "our DFT code", "energy_above_hull_meV_per_atom": 35, "magnetic_order": "none"}, "run_times": {"this_property": ["Our DFT code, r²SCAN single point with Bader charges (8 atoms, 432 k-points): 35 s on 4 vCPUs (AMD EPYC)."]}}